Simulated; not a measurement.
{"material": "amorphous SiO₂/largely crystalline HfO₂ with an oxide layer of 75% Al and 25% Ce", "family": "dipole layers between amorphous silica and largely crystalline hafnia", "design": {"dopant": "Al", "codopant": "Ce", "share": 25}, "added_cations_1e14_per_cm2": {"Al": 5.44, "Ce": 1.81}, "method": "Learned potentials made this structure. NEP89 quenched the two films, and PET-MAD relaxed them, and then, with every mass set to 25 u, melted the middle of the stack at 5000 K, held it at 3200 K for 4.5 ps, cooled it to 1400 K in 9 ps and then to 100 K, and relaxed it. r²SCAN at 500 eV (PAW, Γ point, dipole correction) then relaxed it for up to 12 steps, towards 0.12 eV/Å. Atoms tagged 0 stayed where the potentials put them, and those tagged 2 moved as one body. The undoped stacks' and crystalline oxides' values were calculated beforehand in the DFT code, with the same PAW files. A threshold shift is the vacuum step of a blank, which is the same stack with a layer of HfO₂, less this stack's.", "check_against_measurements": "This method missed its check: for six elements, differences between mean shifts were 0.32 V off, where 0.25 was allowed and predicting no change gives 0.44. That supports a large change's direction, and not its size. The other quantities are unchecked. Measured with Al alone, in other stacks: +40 mV for each 10¹⁴/cm² (Suarez-Segovia et al., IEEE Electron Device Letters), and +0.12 V for 0.56 nm of its oxide (Zheng et al., IEEE Transactions on Electron Devices, 2022). No measured shift was compared for Ce.", "limits": "There is no silicon channel, gate metal or fixed charge, and the layer was put at the interface by hand. The potentials have no explicit long-range electrostatics. PET-MAD's energies favour large dipoles more than r²SCAN's do, so it probably exaggerates differences between layers. The slab's free faces can set its gap. The melt's height is fixed by an assumed volume for each oxide, which the added thickness mostly repeats.", "note": "This is one small glass. Its step scatters from glass to glass by 0.6 to 1.2 V, depending on the layer, so only the mean of many is a prediction. A state's shares are as the DFT code divides it among the atoms, and another division would give other shares.", "zero_of_the_shifts": "The blank only adds HfO₂ to HfO₂, which should shift nothing, yet its vacuum step lies 0.26 ± 0.05 V from that of the stack with no layer, for an unknown cause. So the zero of these shifts is unsure by about that much, and those from the blank were mostly more negative than the measured ones. This layer's mean shift is negative from the blank and positive from the stack with no layer, so the calculation doesn't show which way it moves a threshold.", "threshold_shift_of_all_cells_V": {"mean": -0.021, "standard_error": 0.073, "cells": 122, "mean_from_the_stack_with_no_layer": 0.248}, "r2SCAN": {"vacuum_step_hafnia_less_silica_eV": -0.795, "slab_gap_eV": 0.396, "highest_filled_state_shares": {"Si": 0.0, "O": 0.96, "Hf": 0.04, "Al": 0.0, "Ce": 0.0}, "lowest_empty_state_shares": {"Si": 0.0, "O": 0.04, "Hf": 0.0, "Al": 0.0, "Ce": 0.96}, "threshold_shift_V": -1.226, "largest_force_left_eV_per_angstrom": 0.055, "dopants": {"Al": {"effective_coordination_number": 3.95, "oxygen_bond_angstrom": 1.786, "share_of_its_oxygens_on_Si": 0.29, "share_of_its_oxygens_on_Hf": 0.62}, "Ce": {"effective_coordination_number": 4.31, "oxygen_bond_angstrom": 2.244, "share_of_its_oxygens_on_Si": 0.12, "share_of_its_oxygens_on_Hf": 0.62}}, "Si_O_Si_bridges": 44, "oxygens_on_one_Si": 8, "O_O_bonds": 0}, "structure_from_the_learned_potentials": {"cell_angstrom": [10.5, 10.5, 29.0], "elements": "Si O O Si O O Si O O O O O O O O O O O Si Si O Si O O O O Si Si O O Si O O Si Si O Si O Si Si O O O O Si Si O O O O O O O Si Si O O O Si Si Si O O Si O O O Si O O O Si O Hf Hf O Hf O O O Hf O O Hf O O O O O O Hf Hf Hf O O O O Hf O Hf Hf O O Hf Hf O O Hf O Hf Hf O Hf O Hf O Hf O O O O O Hf O O Hf O O O Hf O O O O O O O O O O O Hf O Hf O Al O O Al Al O Ce O Al Ce O O O O O Al O Al O O", "tags": "110110010111001001101111011001000100010100000111100100100011011010001010111222122112212221121211222211121221122221121111221122121121211221221112111111111111111111111", "positions_angstrom": [[4.333, 9.808, 11.658], [3.318, 6.689, 9.944], [6.627, 9.704, 5.573], [9.952, 10.368, 11.937], [7.556, 6.256, 12.457], [6.718, 4.893, 7.767], [4.509, 2.993, 8.48], [5.896, 2.892, 9.288], [7.6, 8.615, 7.865], [0.934, 3.405, 13.315], [5.166, 5.713, 11.786], [7.262, 9.431, 10.472], [5.556, 5.339, 5.43], [1.045, 4.351, 6.091], [4.074, 9.859, 10.065], [8.348, 3.036, 8.43], [1.243, 9.675, 5.704], [7.344, 4.655, 10.413], [1.942, 6.495, 10.801], [0.204, 8.68, 6.481], [4.599, 8.245, 12.016], [7.151, 9.978, 12.017], [3.087, 10.296, 12.53], [1.077, 7.799, 10.492], [4.457, 6.346, 7.55], [8.434, 0.485, 12.131], [4.21, 6.787, 12.556], [7.862, 9.688, 6.65], [9.864, 2.401, 6.394], [1.178, 5.154, 10.338], [4.021, 10.445, 8.59], [7.293, 3.114, 5.982], [2.915, 6.08, 5.457], [1.002, 3.565, 9.99], [3.371, 5.82, 8.612], [4.822, 3.277, 6.901], [7.117, 3.914, 9.011], [0.495, 0.975, 12.473], [1.555, 5.878, 6.346], [6.668, 5.929, 11.153], [3.652, 4.265, 9.03], [3.831, 10.454, 5.469], [1.917, 5.953, 7.928], [3.85, 1.557, 8.679], [6.113, 4.17, 6.428], [0.818, 2.481, 12.023], [6.618, 7.04, 9.963], [9.675, 2.181, 15.068], [5.672, 0.147, 12.066], [1.891, 1.73, 6.322], [5.171, 9.845, 7.608], [2.062, 2.712, 10.945], [8.015, 0.734, 7.139], [0.844, 2.901, 6.827], [7.807, 5.715, 13.98], [9.223, 9.119, 5.972], [2.683, 10.059, 7.754], [0.941, 3.118, 8.44], [10.473, 8.619, 9.644], [7.608, 8.224, 9.458], [2.395, 0.167, 6.268], [2.573, 6.426, 12.329], [8.697, 6.948, 14.652], [8.362, 2.306, 6.96], [10.268, 10.049, 10.372], [4.749, 7.971, 5.551], [0.517, 7.113, 6.089], [4.431, 6.442, 5.935], [9.128, 7.719, 9.727], [0.293, 8.938, 8.088], [10.223, 3.052, 10.895], [5.069, 9.499, 6.009], [6.217, 9.285, 17.882], [5.818, 2.217, 19.326], [7.773, 2.018, 15.863], [3.755, 9.198, 21.751], [4.872, 7.449, 22.039], [6.237, 0.446, 23.512], [2.476, 8.787, 19.012], [3.754, 5.703, 21.751], [4.87, 0.448, 22.037], [7.5, 7.006, 17.071], [5.774, 2.758, 15.398], [7.536, 9.192, 23.14], [3.755, 2.2, 21.749], [0.0, 7.371, 19.928], [9.005, 5.695, 21.751], [6.282, 2.192, 21.553], [8.68, 0.442, 23.562], [5.629, 5.169, 17.504], [5.01, 0.96, 16.242], [2.287, 9.196, 23.144], [0.607, 5.575, 19.283], [3.431, 3.95, 23.563], [0.959, 7.501, 17.087], [2.48, 4.969, 18.492], [8.68, 3.941, 23.561], [4.87, 3.951, 22.037], [8.685, 7.444, 23.568], [7.532, 2.192, 23.138], [2.394, 9.061, 16.796], [4.372, 9.742, 15.112], [0.495, 5.107, 15.296], [2.284, 2.199, 23.139], [0.477, 1.194, 16.313], [0.988, 3.949, 23.513], [9.007, 9.192, 21.75], [0.526, 9.25, 19.371], [4.259, 6.783, 14.178], [10.124, 7.444, 22.043], [10.12, 3.944, 22.038], [1.036, 9.187, 21.56], [7.535, 5.693, 23.14], [6.779, 0.338, 15.438], [4.508, 9.259, 19.058], [3.436, 7.451, 23.57], [9.125, 2.112, 19.421], [9.044, 9.085, 18.314], [6.547, 1.369, 17.581], [4.868, 0.513, 19.924], [6.283, 9.19, 21.556], [6.243, 7.444, 23.513], [4.361, 5.649, 18.968], [9.067, 1.323, 17.475], [6.238, 3.947, 23.511], [2.284, 5.699, 23.143], [4.279, 2.513, 17.731], [1.032, 2.192, 21.555], [9.626, 5.775, 17.979], [7.729, 5.111, 17.931], [6.283, 5.694, 21.555], [1.375, 2.695, 17.1], [1.033, 5.693, 21.557], [10.221, 3.891, 19.859], [7.962, 3.916, 16.517], [3.431, 0.45, 23.562], [9.004, 2.191, 21.747], [3.79, 10.387, 17.524], [0.993, 7.443, 23.518], [0.989, 0.448, 23.513], [10.312, 0.543, 19.943], [9.407, 7.761, 16.83], [4.026, 7.618, 17.05], [10.121, 0.443, 22.038], [7.3, 8.934, 13.261], [2.838, 9.854, 14.155], [4.812, 7.349, 19.831], [9.341, 9.27, 15.549], [8.882, 8.61, 13.977], [10.159, 3.81, 14.418], [2.087, 8.371, 14.812], [2.164, 6.194, 15.071], [10.079, 9.027, 12.807], [2.889, 3.51, 17.306], [5.789, 8.01, 15.825], [4.884, 4.002, 19.905], [2.024, 0.395, 15.327], [6.413, 5.578, 14.855], [0.873, 10.187, 17.577], [8.6, 4.336, 13.896], [7.675, 10.31, 18.22], [7.54, 3.491, 19.209], [5.375, 4.437, 15.791], [3.558, 4.504, 15.943], [7.612, 0.841, 19.686]]}, "structure_after_r2SCAN": {"cell_angstrom": [10.5, 10.5, 29.0], "elements": "Si O O Si O O Si O O O O O O O O O O O Si Si O Si O O O O Si Si O O Si O O Si Si O Si O Si Si O O O O Si Si O O O O O O O Si Si O O O Si Si Si O O Si O O O Si O O O Si O Hf Hf O Hf O O O Hf O O Hf O O O O O O Hf Hf Hf O O O O Hf O Hf Hf O O Hf Hf O O Hf O Hf Hf O Hf O Hf O Hf O O O O O Hf O O Hf O O O Hf O O O O O O O O O O O Hf O Hf O Al O O Al Al O Ce O Al Ce O O O O O Al O Al O O", "tags": "110110010111001001101111011001000100010100000111100100100011011010001010111222122112212221121211222211121221122221121111221122121121211221221112111111111111111111111", "positions_angstrom": [[4.364, 9.852, 11.634], [3.339, 6.715, 9.93], [6.627, 9.704, 5.573], [9.973, 10.458, 11.865], [7.61, 6.404, 12.366], [6.718, 4.893, 7.767], [4.509, 2.993, 8.48], [5.894, 2.898, 9.291], [7.6, 8.615, 7.865], [1.018, 3.476, 13.282], [5.196, 5.765, 11.787], [7.26, 9.473, 10.449], [5.556, 5.339, 5.43], [1.045, 4.351, 6.091], [4.098, 9.834, 10.049], [8.348, 3.036, 8.43], [1.243, 9.675, 5.704], [7.339, 4.682, 10.404], [1.965, 6.544, 10.789], [0.204, 8.68, 6.481], [4.642, 8.302, 12.048], [7.172, 10.066, 11.971], [3.104, 10.363, 12.468], [1.101, 7.849, 10.488], [4.457, 6.346, 7.55], [8.457, 0.577, 12.051], [4.234, 6.834, 12.552], [7.862, 9.688, 6.65], [9.864, 2.401, 6.394], [1.206, 5.198, 10.328], [4.021, 10.445, 8.59], [7.293, 3.114, 5.982], [2.915, 6.08, 5.457], [1.03, 3.607, 9.974], [3.371, 5.82, 8.612], [4.822, 3.277, 6.901], [7.117, 3.914, 9.011], [0.526, 1.034, 12.446], [1.555, 5.878, 6.346], [6.685, 5.982, 11.118], [3.652, 4.265, 9.03], [3.831, 10.454, 5.469], [1.917, 5.953, 7.928], [3.85, 1.557, 8.679], [6.113, 4.17, 6.428], [0.871, 2.537, 12.003], [6.61, 7.071, 9.916], [9.687, 2.326, 14.939], [5.687, 0.222, 12.016], [1.891, 1.73, 6.322], [5.171, 9.845, 7.608], [2.102, 2.756, 10.916], [8.015, 0.734, 7.139], [0.844, 2.901, 6.827], [7.884, 5.873, 13.888], [9.223, 9.119, 5.972], [2.683, 10.059, 7.754], [0.941, 3.118, 8.44], [10.482, 8.66, 9.646], [7.614, 8.254, 9.454], [2.395, 0.167, 6.268], [2.6, 6.498, 12.317], [8.773, 7.083, 14.585], [8.362, 2.306, 6.96], [10.302, 10.127, 10.308], [4.749, 7.971, 5.551], [0.517, 7.113, 6.089], [4.431, 6.442, 5.935], [9.134, 7.772, 9.765], [0.293, 8.938, 8.088], [10.26, 3.111, 10.897], [5.069, 9.499, 6.009], [6.166, 9.566, 17.793], [5.829, 2.554, 19.212], [7.786, 2.202, 15.744], [3.759, 9.54, 21.596], [4.876, 7.792, 21.885], [6.241, 0.789, 23.358], [2.474, 9.037, 18.933], [3.757, 6.046, 21.597], [4.874, 0.791, 21.883], [7.449, 7.34, 16.916], [5.779, 2.936, 15.286], [7.54, 9.534, 22.986], [3.759, 2.543, 21.595], [-0.042, 7.685, 19.773], [9.009, 6.038, 21.597], [6.285, 2.535, 21.399], [8.684, 0.785, 23.408], [5.637, 5.431, 17.291], [5.034, 1.154, 16.178], [2.291, 9.539, 22.99], [0.596, 5.91, 19.096], [3.435, 4.293, 23.409], [0.975, 7.628, 17.071], [2.458, 5.216, 18.316], [8.684, 4.283, 23.407], [4.874, 4.294, 21.883], [8.688, 7.787, 23.414], [7.536, 2.534, 22.984], [2.408, 9.237, 16.746], [4.379, 9.845, 15.074], [0.54, 5.208, 15.247], [2.288, 2.541, 22.985], [0.486, 1.364, 16.193], [0.992, 4.292, 23.359], [9.01, 9.534, 21.596], [0.524, 9.551, 19.289], [4.276, 6.826, 14.178], [10.128, 7.786, 21.888], [10.124, 4.286, 21.884], [1.039, 9.53, 21.406], [7.539, 6.036, 22.986], [6.781, 0.496, 15.368], [4.488, 9.575, 19.049], [3.44, 7.794, 23.416], [9.157, 2.422, 19.277], [8.992, 9.369, 18.222], [6.564, 1.626, 17.48], [4.858, 0.861, 19.791], [6.287, 9.533, 21.402], [6.247, 7.787, 23.359], [4.327, 6.002, 18.719], [9.094, 1.57, 17.353], [6.242, 4.29, 23.357], [2.288, 6.042, 22.989], [4.293, 2.719, 17.628], [1.035, 2.535, 21.401], [9.544, 6.074, 17.841], [7.692, 5.335, 17.758], [6.286, 6.037, 21.401], [1.398, 2.844, 16.997], [1.036, 6.035, 21.403], [10.23, 4.226, 19.683], [7.987, 4.104, 16.389], [3.434, 0.793, 23.408], [9.008, 2.534, 21.593], [3.78, 10.579, 17.437], [0.997, 7.786, 23.364], [0.993, 0.791, 23.358], [10.333, 0.864, 19.788], [9.422, 8.028, 16.797], [3.974, 7.671, 16.979], [10.124, 0.786, 21.884], [7.323, 9.06, 13.245], [2.839, 9.97, 14.095], [4.814, 7.639, 19.685], [9.402, 9.458, 15.437], [8.923, 8.731, 13.91], [10.215, 3.941, 14.32], [2.106, 8.499, 14.775], [2.188, 6.334, 15.102], [10.092, 9.101, 12.708], [2.884, 3.697, 17.238], [5.796, 8.212, 15.783], [4.891, 4.37, 19.708], [2.058, 0.541, 15.245], [6.486, 5.726, 14.735], [0.84, 10.333, 17.432], [8.687, 4.502, 13.768], [7.64, 10.594, 18.157], [7.555, 3.799, 19.06], [5.374, 4.629, 15.63], [3.561, 4.632, 15.831], [7.626, 1.174, 19.58]]}, "run_times": ["melt and quench of 2 cells with the learned potential PET-MAD, 64 runs (165 atoms): 2,062 to 5,563 s each on 4 vCPUs (AMD EPYC, Intel Xeon).", "r²SCAN relaxation, 128 runs (165 atoms): 349 to 7,947 s each on 16 vCPUs (AMD EPYC, Intel Xeon).", "HSE06 single point, 4 runs (165 atoms): 695 to 924 s each on 16 vCPUs (AMD EPYC)."]}